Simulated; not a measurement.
{"formula": "Ba4Sr5Ca3", "space_group": "P-1", "property": "orbital make-up of the electronic states", "method": {"name": "r²SCAN, with Löwdin's projections of the states", "program": "our DFT code", "known_error": "In our tests on 61 crystals, our DFT code and VASP agreed within 0.05 eV on a centre and 1 point on a share nine times in ten, but another choice of orbitals often changes a share by 10 to 60% of itself, and typically moves a centre by 0.1 eV, or by 0.3 for an early metal's d and 0.7 for a metal's p."}, "notes": ["Our DFT code projects the states on free atoms' orbitals, made orthogonal by Löwdin's method, and our own script averages over energy, so counts and shares are approximate."], "caution": "Some of these results are doubtful; see the notes after them.", "values": {"filled_shells": null, "shares_at_the_fermi_level_percent": null}, "structure": {"cell": {"a": 7.456, "b": 8.641, "c": 10.736, "alpha": 78.73, "beta": 83.62, "gamma": 89.7}, "sites": [["Ba", "2i", 0.1068, 0.6708, 0.3294], ["Ba", "2i", 0.3867, 0.5916, 0.6653], ["Sr", "1a", 0, 0, 0], ["Sr", "2i", -0.1156, 0.8399, 0.6667], ["Sr", "2i", 0.4953, 0.248, -0.0007], ["Ca", "1c", 0, 0.5, 0], ["Ca", "2i", 0.6106, 0.9199, 0.3357]], "relaxed_in": "r²SCAN", "starting_structure": "a calculated one from the Alexandria database"}, "ground_state": {"method": "r²SCAN", "program": "our DFT code", "energy_above_hull_meV_per_atom": 0, "magnetic_order": "ferromagnetic"}, "notes_on_the_results": {"notes": ["A run for this analysis departs from the ground state's: a moment differs by 0.56 μB. So one of the two isn't converged, or they are in different states. For that reason its figures, which follow, don't count as the crystal's values. Filled states per atom, of the shells that this analysis covers, with their centre, and in brackets their mean energies around the 10% and the 90% mark: Ba 5p, 6.0 electrons at −14.50 eV (−14.67 to −14.39). Energies are from the Fermi level, and states are counted down to −17 eV. A shell may have gaps between its marks, and a little weight in a distant band can pull either one far out.", "A run for this analysis departs from the ground state's: a moment differs by 0.56 μB. So one of the two isn't converged, or they are in different states. For that reason its figures, which follow, don't count as the crystal's values. States at the Fermi level, per eV and per atom of each element: Ba 5d 0.443, Sr 4d 0.376 and Ca 3d 0.241. So the states there are 33% Ba 5d, 35% Sr 4d, 13% Ca 3d and 20% in other orbitals. The d shells of Ba, Sr and Ca are wide enough to take in part of their neighbours' states, so their shares can be too high. All the states, of both spins, per eV and atom: 0.453 at the Fermi level. Below it they average 1.105 over 0.3 eV and 0.952 over 1.5 eV, and above it 0.548 and 1.478. Within 1.5 eV of the Fermi level, and averaged over about 0.1 eV, that density is highest (2.59) at the upper end of that range. It is lowest (0.39) at +0.05 eV.", "The remaining notes are on the crystal's structure and ground state.", "The crystal's relaxation moved far from the starting structure.", "DFT often gives a metal weak moments that the real one lacks, so this one's may not be real.", "In its magnetic order, a distortion shifts atoms by up to 0.03 Å, which is averaged out in the structure that is given."]}, "run_times": {"this_property": ["Our DFT code, r²SCAN single point with density of states, 2 runs (12 atoms, 100 k-points, 504-point k-mesh for the density of states, spin-polarised): 49 to 53 min each on 16 vCPUs (AMD EPYC).", "Our DFT code, r²SCAN single point with density of states, 2 runs (12 atoms, 280 k-points, 504-point k-mesh for the density of states, spin-polarised): 48 to 53 min each on 32 vCPUs (Intel Xeon).", "Together these used 81 vCPU-hours.", "Of these, the runs added for the analysis of the shells (methods run: r²SCAN) used 41 vCPU-hours.", "Of these, the runs added for the analysis of the Fermi level (methods run: r²SCAN) used 39 vCPU-hours.", "A calculation may also rest on runs that weren't added for it."]}}